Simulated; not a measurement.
{"formula": "MnPtGe", "space_group": "P-6m2", "property": "electric field gradients and quadrupole couplings", "method": {"name": "r²SCAN", "program": "dft", "known_error": "These runs use the DFT code's usual PAW data, as the ground state did."}, "notes": ["The gradients are for atoms at rest. Vzz is the tensor's principal value of largest size. A coupling is the size of eQVzz/h, for the isotope's tabulated quadrupole moment Q (Stone, IAEA, INDC(NDS)-0833, 2021).", "Spin–orbit coupling is left out, which can move the gradients at and beside Pt. In our tests it moved some heavy elements' by next to nothing, and Bi's in Bi₂Se₃ by over half.", "We haven't compared a gradient at Pt with measurement, so the known error doesn't cover it.", "The gradients are those of the magnetic state, whose order, uneven filling of the orbitals or slight distortion can give a site a gradient or an asymmetry that the structure's symmetry forbids. Where it makes a site's atoms differ, the largest is given. An NQR line leaves out the hyperfine field of that order, which would split it.", "The remaining notes are on the crystal's structure and ground state.", "r²SCAN can give a metal moments that are too large, or that the real one lacks, and can choose the wrong order.", "r²SCAN's large moments on Mn made several metals' volumes over 5% too large in our tests."], "caution": "Some of these results are doubtful; see the notes after them.", "structure": {"cell": {"a": 4.272, "c": 2.936}, "sites": [["Mn", "1a", 0, 0, 0], ["Pt", "1d", "1/3", "2/3", 0.5], ["Ge", "1f", "2/3", "1/3", 0.5]], "relaxed_in": "r²SCAN", "starting_structure": "a calculated one from the Alexandria database"}, "values": {"sites": {"Mn": {"Vzz_1e21_V_per_m2": -0.01}, "Pt": {"Vzz_1e21_V_per_m2": 9.25, "asymmetry": 0.0, "Vzz_axis": "along c"}, "Ge": {"Vzz_1e21_V_per_m2": 12.1, "asymmetry": 0.0, "isotope": "73Ge", "quadrupole_coupling_size_MHz": 57.2, "highest_NQR_line_MHz": 9.53}}}, "ground_state": {"method": "r²SCAN", "program": "dft", "energy_above_hull_meV_per_atom": 61, "magnetic_order": "ferromagnetic"}, "notes_on_the_results": {"notes": ["By Löwdin's projections in the DFT code, Pt's d orbitals hold 9.06 electrons, and dxy + dx²−y² − (dxz + dyz)/2 − dz² is −0.10, with z along the axis of Vzz. These counts move charge from anions to cations, so they compare only between sites with like neighbours, and to about 0.03 electron. A positive imbalance makes Vzz more positive, but uneven p orbitals, which aren't counted, often outweigh it.", "The gradient at Pt is what is left of large parts that cancel.", "At Mn and Ge, a coarser mesh of k-points may change the gradient by up to a quarter, or by 0.04 × 10²¹ V/m² where it is small.", "At Mn the asymmetry comes out as 0.00, and 55Mn's coupling and highest NQR line as 0.081 and 0.024 MHz. Only Vzz is given as a value, and it shows only that the gradient is near zero, since in a metal so small a one may be mostly the k-mesh's noise."]}, "run_times": {"this_property": ["r²SCAN single point with electric field gradients (3 atoms, 25,688 k-points, spin-polarised): 3.4 min on 4 vCPUs (Intel Xeon).", "r²SCAN single point with electric field gradients on a coarser k-mesh as a check (3 atoms, 10,108 k-points, spin-polarised): 1.9 min on 4 vCPUs (Intel Xeon).", "r²SCAN single point (3 atoms, 5,888 k-points, spin-polarised): 59 s on 4 vCPUs (AMD EPYC).", "Together these used 25 vCPU-minutes."]}}